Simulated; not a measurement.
{"property": "capture of carriers at a defect's level", "host": "zircon, ZrSiO₄", "formula": "ZrSiO4", "space_group": "I4_1/amd", "defect": "Y on a site of Zr", "symbol": "Y_Zr", "level": "(+1/0)", "series": ["Capture at the levels of Y_Zr in zircon, ZrSiO₄", "Capture at the (+1/0) level of Y_Zr in zircon, ZrSiO₄, alone and with a neighbouring defect", "Capture at the (+1/0) level of defects on a site of Zr in zircon, ZrSiO₄", "Capture at the (+1/0) level of Y on a cation's site, in several hosts"], "method": "Every value is calculated by DFT, and not measured, in our plane-wave PAW DFT code. Each is under its method's name: the screened hybrid HSE06; DD-r²SCAN, which is r²SCAN with a share of 1/ε∞ = 0.257 of unscreened exact exchange; the middle-range hybrid HISS; or plain r²SCAN, whose gap is too narrow. The cell has 180 sites, on r²SCAN's lattice, with one mean-value k-point and smooth cutoffs centred on 510 eV (HSE06 and HISS) and 540 eV (DD-r²SCAN and r²SCAN). Each charge's start came from a search of many sites, shapes and spins in r²SCAN and HSE06, on an earlier build. HSE06 relaxed those starts. To find two states that a downhill path joins, one charge's structure is then given the other charge and relaxed. Each method relaxed both states at those spins, and followed each along the line through the minima, with closed shells kept unpolarised. Lower electronic states were searched for at both minima's structures, and not at the other points. The points take a looser SCF tolerance than the default, which moved a test's energy by under 0.2 meV. Where the carrier leaves its orbital on the defect, the difference of the two curves is extended as a straight line. Levels have Kumagai and Oba's correction (Phys. Rev. B 89, 195205), and count from that method's own band edges. The ions beyond the cell are added, as a second vibration that a point charge displaces, to the relaxation energies, Huang–Rhys factors, light, barriers and cross-sections. Cross-sections follow Alkauskas, Yan and Van de Walle (Phys. Rev. B 90, 075202), on each method's anharmonic curves. All take HSE06's electron–phonon coupling with the bands within 26 meV of the edge, uncorrected for the cell's charge, and a point charge's Sommerfeld factor at HSE06's harmonic mean mass. That analysis is by our own code. There is no spin–orbit coupling, dispersion term, vibrational entropy or narrowing of the gap by vibrations.", "lab_check": {"result": "This kind missed most of the marks that were set before it was compared with measurements. Only its levels passed. The figures are HSE06's, mostly for Si, Ge and GaN, and no gate oxide or silicon nitride was checked.", "levels": "Passed in HSE06 and DD-r²SCAN, and missed in the other two. 55 of 57 were found, and missed by 0.13 eV on average (10% of the gap), and by up to 0.67. DD-r²SCAN's missed by 0.13, HISS's by 0.18 and r²SCAN's by 0.28. Differences within a host missed by 0.14 eV, which is 90% of their mean size, though those over 0.2 eV had the right sign in 93% of pairs. The only three in oxides (Ga₂O₃ and ZnO) were all about 0.4 eV too shallow (34 to 71% of their depth). HSE06's gaps of GaN and AlN are 8% too narrow, and the other hybrids' 5 to 16% too wide. Oxides' gaps may be further off.", "relaxation_energies": "Missed. 20 were too large by 0.17 eV on average (53% of the measured mean), as an offset and not a factor, and the other hybrids' were larger still. In GaN about 0.07 eV of that comes from how the measured ones are defined. Changes within a host were good to 28%, and those over 0.1 eV had the right sign in 96% of pairs. Ten phonon energies were 37% too low, largely as they leave out the ions beyond the cell.", "light": "Missed. All 16 energies were too low, by 0.45 eV on average (17%; DD-r²SCAN's missed by 12% and HISS's by 11%) and by up to 1.3 in ZnO, though changes over 0.2 eV within a host all had the right sign. Ten widths in GaN were within 11% on average, but their order was unreliable.", "cross_sections": "Missed badly. 30 of 44 got a value. The 16 that release under three times their relaxation energy were off by a median factor of 10, and by up to 10⁵. The other 14 were off by a median factor of about 6,000, and by up to 10¹⁰ or more, nearly all too low, as were all 7 at attractive centres.", "barriers": "Missed. The cross-sections' own had a value for only 11, which missed by 0.02 eV on average, or as much as their size. Of the 16 classical barriers on the curves, 8 were under 0.1 eV, and the rest were 0.12 to 2.3 eV. So a high barrier or a small cross-section here doesn't show that the real capture is slow."}, "known_error": "A random sample, of 69 levels of 25 defects, was repeated in HSE06 in a cell about twice as large, at one k-point. In gaps over 2 eV the levels moved by 0.3% of the gap on average, the relaxation energies by 1.5% of their mean and the barriers by 5% of theirs. In narrower gaps those were 1.3%, 7% and 27%, the last mostly in a few cases. Cross-sections typically moved under twofold, but at worst by over 10⁵ (in Ge). By the later, fuller set of those repeats, about one in nine distances between the minima, and one in seven Huang–Rhys factors, moved by 10% or more. Searching 26 crossings in all coordinates changed their barriers by about 20% of their mean, and lowered 5 by over 0.1 eV. In a small cell, VASP's HSE06 repeated 172 sums of the two relaxation energies to 0.3% of their mean in the wider gaps, and to 0.5% in the narrower. In one more it ended in another electronic state, and was 55% higher. A barrier that rests on an extended curve is rough. Searching 61 defects again, with three times the random moves, found a lower state at 7 of their 183 stable charges (4%).", "definitions": "Q is the mass-weighted distance along the straight line from the higher charge's minimum (x = 0) to the lower's (x = 1). A charge's relaxation energy is its energy at the other's structure above its own minimum. Its phonon energy is from the cell's curvature along Q about that minimum, and its Huang–Rhys factor counts the phonons in its relaxation. A barrier on the curves is the least classical energy at which the two states meet, with the carrier at its band's edge. Tunnelling or a crossing off the line can make a real activation energy far lower, and a repulsive centre's field adds to it. Marcus's is (released − λ)²/4λ, for the mean relaxation energy λ, where the two are within twofold. A capture is inverted if it releases more than the final charge's relaxation energy. Light's energies are vertical ones, between the level and that band's edge. They're given where they lie in the gap and both charges keep the carrier on the defect, and don't show that it glows. A width is at half height, for a Gaussian. It takes one vibration along the line for all those in the cell, and so is narrower than they would give wherever soft and stiff ones both take part. A cross-section is for direct capture by many phonons alone, into one final structure, and is the coefficient over √(3kT/m), with the density-of-states mass. It leaves out capture through excited or hydrogen-like states, other vibrations, Auger capture and light, so a real one can be far larger. The carrier is taken to be in its band, though many oxides trap holes by themselves. A host's atom between the sites, with an empty site beside it, has sometimes just swung aside by about 1 Å, with its bonds whole. A small v is a vacancy.", "notes_with_values_in_HSE06_unless_they_name_another_method": ["Some of these results are doubtful; see the notes after them."], "band_gap_eV": {"HSE06": 6.46, "DD-r²SCAN": 7.68, "HISS": 7.42, "r²SCAN": 5.24}, "level_above_valence_band_eV": {"HSE06": 0.05, "DD-r²SCAN": 0.72, "HISS": 0.56}, "distance_between_the_minima_u½Å": {"HSE06": 2.22, "DD-r²SCAN": 2.41, "HISS": 2.49}, "longest_move_of_an_atom_Å": {"HSE06": 0.21, "DD-r²SCAN": 0.17, "HISS": 0.19}, "part_of_each_relaxation_energy_from_ions_beyond_the_cell_eV": 0.29, "states": [{"charge": 1, "net_spin_μB": 2, "structure_in_HSE06": "One Y lies on an 8-fold site of Zr, with 8 O at 2.20 to 2.61 Å.", "relaxation_is_a_rough_one_from_an_extended_curve_in": "HSE06, DD-r²SCAN and HISS", "relaxation_energy_eV": {"HSE06": 0.82, "DD-r²SCAN": 1.21, "HISS": 1.22}, "phonon_energy_meV": {"HSE06": 32, "DD-r²SCAN": 37, "HISS": 38}, "Huang_Rhys_factor": {"HSE06": 19.0, "DD-r²SCAN": 28.0, "HISS": 28.0}}, {"charge": 0, "net_spin_μB": 1, "structure_in_HSE06": "One Y lies on an 8-fold site of Zr, with 8 O at 2.23 to 2.39 Å.", "relaxation_energy_eV": {"HSE06": 1.31, "DD-r²SCAN": 1.46, "HISS": 1.56}, "phonon_energy_meV": {"HSE06": 42, "DD-r²SCAN": 43, "HISS": 44}, "Huang_Rhys_factor": {"HSE06": 27.0, "DD-r²SCAN": 30.0, "HISS": 32.0}}], "electron_capture": {"reaction": "Y_Zr(+1) + e⁻ → Y_Zr(0)", "centre": "attractive", "energy_released_eV": {"HSE06": 6.41, "DD-r²SCAN": 6.96, "HISS": 6.85}, "barrier_rests_on_an_extended_curve_in": "HSE06, DD-r²SCAN and HISS", "barrier_on_the_curves_eV": {"HSE06": "over 2.5", "DD-r²SCAN": "over 2.5", "HISS": "over 2.5"}, "Marcus's_barrier_eV": {"HSE06": "over 2.5", "DD-r²SCAN": "over 2.5", "HISS": "over 2.5"}, "emitted_light_eV": {"HSE06": 5.1, "DD-r²SCAN": 5.5, "HISS": 5.3}, "its_width_at_0_K_eV": {"HSE06": 0.67, "DD-r²SCAN": 0.65, "HISS": 0.67}, "doubts_on_the_cross_section": "In HSE06 the capture releases over three times its relaxation energy, where one vibration gives far too little, and other routes usually take over. An attractive centre often captures much faster through its hydrogen-like states.", "direct_multiphonon_cross_section_at_300_K_cm²": {"HSE06": "under 1e-24", "DD-r²SCAN": "under 1e-24", "HISS": "under 1e-24"}, "in_HSE06": {"coupling_eV_per_u½Å": 0.008, "coupling_taken_at": "Y_Zr(+1)", "Sommerfeld_factor_at_300_K": 23.0}}, "hole_capture": {"reaction": "Y_Zr(0) + h⁺ → Y_Zr(+1)", "centre": "neutral", "energy_released_eV": {"HSE06": 0.05, "DD-r²SCAN": 0.72, "HISS": 0.56}, "barrier_rests_on_an_extended_curve_in": "HSE06 and DD-r²SCAN", "barrier_on_the_curves_eV": {"DD-r²SCAN": 0.06}, "Marcus's_barrier_eV": {"HSE06": 0.24, "DD-r²SCAN": 0.07, "HISS": 0.12}, "absorbed_light_that_frees_the_carrier_eV": {"HSE06": 1.36, "DD-r²SCAN": 2.18, "HISS": 2.12}, "doubts_on_the_cross_section": "A value over 1.1e-14 cm² passes what s-wave scattering allows at 300 K, so it only shows that the capture is very fast.", "direct_multiphonon_cross_section_at_300_K_cm²": {"HSE06": 8.8e-17, "DD-r²SCAN": 2.4e-14, "HISS": 3e-15}, "its_range_among_the_hybrids_in_decades": 2.4, "in_HSE06": {"coupling_eV_per_u½Å": 0.078, "coupling_taken_at": "Y_Zr(+1)", "Sommerfeld_factor_at_300_K": 1.0, "coefficient_at_300_K_cm³_per_s": 5.3e-10, "cross_section_cm²": {"150 K": 2.9e-18, "450 K": 4.3e-16}, "its_activation_energy_near_300_K_eV": 0.11}}, "agreement_between_methods": {"the_level_lies": {"in the gap's lower half": "HSE06, DD-r²SCAN and HISS"}, "the_lower_barrier_on_the_curves_is": {"the hole's": "HSE06, DD-r²SCAN and HISS"}, "the_electron's_capture_is": {"inverted": "HSE06, DD-r²SCAN and HISS"}, "the_hole's_capture_is": {"not inverted": "HSE06, DD-r²SCAN and HISS"}, "range_of_λ_among_the_hybrids_as_percent_of_its_mean": 26}, "atoms_in_HSE06": {"orbital_that_takes_the_carrier": "By Löwdin's projections at x = 0.5 and one k-point, which can make like atoms differ, it has 36% on O8 (mostly p), 20% on O11 (mostly p), 7% on O5 (mostly p) and 6% on O9 (mostly p), and 11% on the half of the atoms that is furthest from the defect.", "bonds_and_near_distances_that_change_most_Å_from_+1_to_0": ["O8–O11 2.45 → 2.79", "O8–Y1 2.613 → 2.361", "O11–Zr3 2.225 → 2.129", "O10–Zr2 2.234 → 2.330", "O8–Zr2 2.203 → 2.110", "Zr1–O5 2.198 → 2.115", "Zr2–O12 2.071 → 2.147"], "columns": "atom | place at x = 0, in Å from the defect's middle | move to x = 1, in Å | moments at x = 0 and 1, in μB | Bader charges likewise", "nearest_atoms": ["Y1 | 0.00 0.00 0.00 | -0.02 0.03 -0.07 | 0.01 0.00 | 2.33 2.33", "O1 | -0.02 -2.17 0.35 | 0.00 0.01 -0.01 | 0.00 0.00 | -1.54 -1.55", "O2 | -2.18 0.07 -0.48 | -0.04 -0.04 0.03 | 0.01 0.00 | -1.55 -1.55", "O3 | -0.03 2.22 0.30 | 0.01 0.00 0.04 | 0.01 0.00 | -1.54 -1.55", "O4 | 1.21 0.02 1.99 | 0.00 0.00 -0.01 | 0.00 0.00 | -1.53 -1.53", "O5 | -0.01 -1.15 -2.03 | 0.01 -0.07 -0.04 | 0.05 0.00 | -1.54 -1.55", "O6 | -1.29 0.03 1.95 | -0.01 0.01 0.00 | 0.00 0.00 | -1.55 -1.55", "O7 | 2.31 0.04 -0.41 | 0.01 0.00 0.00 | 0.06 0.07 | -1.53 -1.52", "O8 | 0.11 1.36 -2.23 | -0.11 -0.08 0.16 | 0.54 0.00 | -1.14 -1.55", "Zr1 | -0.03 -3.30 -1.54 | 0.00 0.02 -0.01 | 0.00 0.00 | 2.82 2.81", "Zr2 | -0.05 3.44 -1.51 | 0.03 -0.11 -0.04 | 0.00 0.00 | 2.81 2.81", "O9 | 1.19 0.00 -4.21 | -0.02 0.03 0.03 | 0.03 0.00 | -1.51 -1.52", "O10 | -0.04 4.62 0.39 | 0.00 0.00 0.01 | 0.00 0.00 | -1.52 -1.53", "O11 | 1.13 3.22 -3.44 | 0.06 0.14 -0.04 | 0.27 0.00 | -1.34 -1.53", "Zr3 | 3.32 3.32 -3.04 | -0.04 0.02 -0.01 | 0.00 0.00 | 2.81 2.82", "O12 | -0.02 5.46 -1.98 | -0.01 -0.02 0.01 | 0.00 0.00 | -1.52 -1.53"]}, "curves_in_HSE06": {"columns": "x | Q in u½Å | the cell's energy in eV above its own minimum, of Y_Zr(+1) | of Y_Zr(0). Brackets mark a point that the curve leaves out, as one charge's electrons are changing their state there or before it, and a dash one that wasn't obtained.", "points": ["-1.75 | -3.89 | 2.626 | –", "-1.33 | -2.95 | 1.419 | –", "-0.90 | -2.00 | 0.619 | –", "-0.52 | -1.16 | 0.196 | (1.521)", "0.00 | 0.00 | 0.000 | 1.013", "0.25 | 0.55 | 0.034 | 0.572", "0.50 | 1.11 | 0.112 | 0.255", "0.75 | 1.66 | (0.171) | 0.064", "1.00 | 2.22 | (0.189) | 0.000", "1.37 | 3.04 | (0.326) | 0.143", "1.75 | 3.89 | (0.770) | 0.608", "2.14 | 4.74 | – | 1.412", "2.52 | 5.59 | – | 2.619"]}, "host_crystal": {"primitive_cell_Å": ["3.3114 3.3114 2.9940", "-3.3114 -3.3114 2.9940", "3.3114 -3.3114 -2.9940"], "supercell_matrix": [[-3, -2, -2], [2, 0, -1], [0, -1, 2]], "nearest_image_Å": 13.8, "means_over_directions_in_r²SCAN": {"optical_permittivity": 3.89, "static_permittivity": 12.4, "mean_longitudinal_optical_phonon_meV": 97}, "masses_of_one_band_and_valley_in_HSE06": {"electron": {"density_of_states": 4.3, "harmonic_mean": 3.1}, "hole": {"density_of_states": 3.8, "harmonic_mean": 2.2}}}, "notes_on_the_results": {"notes_with_values_in_HSE06_unless_they_name_another_method": ["In DD-r²SCAN the carrier changes its orbital on the defect between the minima. The curves keep to one orbital, so barriers beyond that change are less sure.", "In r²SCAN a carrier spread over the cell on relaxing, so there are no values."]}, "run_times": ["HSE06 relaxation and search for lower electronic states in our DFT code, 3 runs (180 atoms): 29 to 38 s each on one H100.", "HSE06 in our DFT code: both charges' relaxations, the points of both curves, and the searches for lower electronic states (180 atoms): 261 s on one H100.", "HSE06 relaxation of the perfect supercell, and band edges in the primitive cell, in our DFT code (180 atoms): 14 s on one H100.", "HSE06 electron–phonon couplings with the band edges in our DFT code (180 atoms): 150 s on one H100.", "DD-r²SCAN in our DFT code: both charges' relaxations, the points of both curves, and the searches for lower electronic states (180 atoms): 445 s on one H100.", "DD-r²SCAN relaxation of the perfect supercell, and band edges in the primitive cell, in our DFT code (180 atoms): 16 s on one H100.", "HISS in our DFT code: both charges' relaxations, the points of both curves, and the searches for lower electronic states (180 atoms): 456 s on one H100.", "HISS relaxation of the perfect supercell, and band edges in the primitive cell, in our DFT code (180 atoms): 27 s on one H100.", "r²SCAN in our DFT code: both charges' relaxations, the points of both curves, and the searches for lower electronic states (180 atoms): 1,828 s on 32 vCPUs (AMD EPYC 9755).", "r²SCAN relaxation of the perfect supercell, and band edges in the primitive cell, in our DFT code (180 atoms): 18 s on 32 vCPUs (AMD EPYC)."]}